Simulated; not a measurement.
{"formula": "(NH4)2HPO4", "space_group": "P2_1/c", "property": "orbital make-up of the electronic states", "method": {"name": "r²SCAN+rVV10, with Löwdin's projections of the states", "program": "our DFT code", "known_error": "In our tests on 61 crystals, our DFT code and VASP agreed within 0.05 eV on a centre and 1 point on a share nine times in ten, but another choice of orbitals often changes a share by 10 to 60% of itself, and typically moves a centre by 0.1 eV, or by 0.3 for an early metal's d and 0.7 for a metal's p."}, "notes": ["Our DFT code projects the states on free atoms' orbitals, made orthogonal by Löwdin's method, and our own script averages over energy, so counts and shares are approximate.", "A shell's centre is the mean energy of the middle 80% of its filled states, over all its element's atoms, and its marks are the means around their 10% and 90% points. Its count includes its share of the bonds, so a formally empty shell has one too.", "What a shell has below the lowest energy that is counted, as in the 2s bands of N, O and F, is left out, so its count can be short.", "Energies are from the valence-band top, and states are counted down to −12 eV. A shell may have gaps between its marks, so its centre is a mean and needn't be a level. Weight in a distant band can pull a mark far out, and the centre too.", "The shares of the highest filled and the lowest empty state are means over any states that are degenerate with them. Those within 0.3 eV can differ, since a flatter band nearby can outweigh that state.", "The remaining notes are on the crystal's structure and ground state.", "In a crystal of molecules, the gap in r²SCAN+rVV10 was typically 35 to 45% narrower than by G₀W₀ in our tests."], "caution": "Some of these results are doubtful; see the notes after them.", "structure": {"cell": {"a": 10.642, "b": 6.634, "c": 7.791, "beta": 110.05}, "sites": [["N", "4e", 0.0477, 0.1056, 0.2134], ["N", "4e", 0.3768, 0.109, 0.1518], ["H", "4e", 0.0021, 0.1045, 0.3108], ["H", "4e", 0.0246, 0.6553, 0.4066], ["H", "4e", 0.085, -0.0342, 0.1972], ["H", "4e", 0.1236, 0.2133, 0.2483], ["H", "4e", 0.3259, 0.6308, 0.95], ["H", "4e", 0.3216, 0.0999, 0.0128], ["H", "4e", 0.3326, 0.2148, 0.2099], ["H", "4e", 0.3786, -0.0302, 0.2125], ["H", "4e", 0.4735, 0.1549, 0.1665], ["P", "4e", 0.2526, 0.6019, 0.1844], ["O", "4e", 0.1245, 0.7252, 0.1048], ["O", "4e", 0.2324, 0.0904, 0.7795], ["O", "4e", 0.3011, 0.5233, 0.0245], ["O", "4e", 0.3658, 0.7313, 0.3137]], "relaxed_in": "r²SCAN+rVV10", "starting_structure": "a measured one from the Crystallography Open Database"}, "values": {"filled_shells": {"N 2p": {"electrons_per_atom": 4.3, "centre_eV": -6.56, "lower_mark_eV": -7.3, "upper_mark_eV": -3.5}, "H 1s": {"electrons_per_atom": 0.4, "centre_eV": -6.86, "lower_mark_eV": -7.8, "upper_mark_eV": -5.8}, "P 3p": {"electrons_per_atom": 1.1, "centre_eV": -4.54, "lower_mark_eV": -7.5, "upper_mark_eV": -2.4}, "O 2p": {"electrons_per_atom": 5.1, "centre_eV": -2.29, "lower_mark_eV": -6.5, "upper_mark_eV": -0.2}}, "shares_within_0.3_eV_of_the_valence_band_top_percent": {"O 2p": 94, "N 2p": 4, "the rest": 1}, "shares_within_0.3_eV_of_the_conduction_band_bottom_percent": {"H 1s": 50, "O 2p": 2, "the rest": 48}, "shares_of_the_highest_filled_state_percent": {"O 2p": 94, "N 2p": 5, "the rest": 1}, "shares_of_the_lowest_empty_state_percent": {"H 1s": 51, "O 2p": 1, "the rest": 48}}, "ground_state": {"method": "r²SCAN+rVV10", "program": "our DFT code", "energy_above_hull_meV_per_atom": 0, "magnetic_order": "none"}, "notes_on_the_results": {"notes": ["The rest of the states lies in shells that aren't named, such as most elements' outer s, or in no orbital, as between the atoms. At the conduction-band bottom it is so large that the named shells are a poor description.", "The remaining notes are on the crystal's structure and ground state.", "Its volume ends 5% smaller than in the measured structure from which it began. The calculation leaves out thermal and zero-point expansion."]}, "run_times": {"this_property": ["Our DFT code, r²SCAN+rVV10 single point with density of states (64 atoms, 48 k-points, 432-point k-mesh for the density of states): 2.0 min on 16 vCPUs (Intel Xeon)."]}}